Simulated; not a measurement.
{"formula": "La4Ir3", "space_group": "C2/m", "property": "Bader charges", "method": {"name": "r²SCAN, with Bader's analysis of the density", "program": "our DFT code", "known_error": "In our tests on over 100 crystals, our DFT code's and VASP's mean charges of an element differed by 0.01 e in the median, and by about 0.3 e at most, in perchlorates, where our DFT code's match a calculation with all the electrons."}, "notes": ["Sites are numbered by element in the order of the structure's list, and are given only where an element's atoms differ by 0.05 e or more.", "A Bader charge is not an oxidation state: in a salt it's usually smaller, and in an alloy it also counts how the atoms share the space.", "Our own script averages the atoms' charges, and gives any maximum of the density on a bond between two like atoms of a non-metal or metalloid to those atoms.", "Electrons between the atoms, as in an electride, count as an atom's unless the density has a maximum there.", "The values leave out spin–orbit coupling."], "values": {"mean_charges_e": {"La": 1.29, "Ir": -1.72}, "charges_of_unlike_sites_e": {"La1": 1.25, "La2": 1.34, "Ir1": -1.6, "Ir2": -1.79}, "mean_basin_volumes_Å3": {"La": 26.0, "Ir": 32.3}}, "structure": {"cell": {"a": 14.397, "b": 4.393, "c": 7.401, "beta": 120.89}, "sites": [["La", "4i", 0.1365, 0, 0.8001], ["La", "4i", 0.3768, 0, 0.7069], ["Ir", "2a", 0, 0, 0], ["Ir", "4i", 0.2407, 0, 0.2404]], "relaxed_in": "r²SCAN", "starting_structure": "a calculated one from the Alexandria database"}, "ground_state": {"method": "r²SCAN", "program": "our DFT code", "energy_above_hull_meV_per_atom": 19, "magnetic_order": "none"}, "notes_on_the_results": {"notes": ["The remaining notes are on the crystal's structure and ground state.", "The crystal lies 19 meV per atom above another structure of this formula, one built by analogy with a form of La₄Rh₃, in space group I-43d."]}, "run_times": {"this_property": ["Our DFT code, r²SCAN single point with Bader charges (7 atoms, 480 k-points): 18 s on 16 vCPUs (Intel Xeon)."]}}